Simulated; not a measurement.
{"material": "amorphous SiO₂/largely crystalline HfO₂ with an oxide layer of 75% Mo and 25% Tc", "family": "dipole layers between amorphous silica and largely crystalline hafnia", "design": {"dopant": "Tc", "codopant": "Mo", "share": 75}, "added_cations_1e14_per_cm2": {"Mo": 5.44, "Tc": 1.81}, "method": "Learned potentials made this structure. NEP89 quenched the two films, and PET-MAD relaxed them, and then, with every mass set to 25 u, melted the middle of the stack at 5000 K, held it at 3200 K for 4.5 ps, cooled it to 1400 K in 9 ps and then to 100 K, and relaxed it. r²SCAN at 500 eV (PAW, Γ point, dipole correction) then relaxed it for up to 12 steps, towards 0.12 eV/Å. Atoms tagged 0 stayed where the potentials put them, and those tagged 2 moved as one body. The undoped stacks' and crystalline oxides' values were calculated beforehand in the DFT code, with the same PAW files. A threshold shift is the vacuum step of a blank, which is the same stack with a layer of HfO₂, less this stack's. In trials with Tc alone, no chain of bonds joined the silica to the hafnia in 8 of 11 cells. The shift of such a cell is that of two separate faces with the oxide between them, and not of a bonded gate stack.", "check_against_measurements": "This method missed its check: for six elements, differences between mean shifts were 0.32 V off, where 0.25 was allowed and predicting no change gives 0.44. That supports a large change's direction, and not its size. The other quantities are unchecked. No measured shift was compared for Mo. No measured shift was compared for Tc.", "limits": "There is no silicon channel, gate metal or fixed charge, and the layer was put at the interface by hand. The potentials have no explicit long-range electrostatics. PET-MAD's energies favour large dipoles more than r²SCAN's do, so it probably exaggerates differences between layers. The slab's free faces can set its gap. The melt's height is fixed by an assumed volume for each oxide, which the added thickness mostly repeats.", "note": "This is one small glass. Its step scatters from glass to glass by 0.6 to 1.2 V, depending on the layer, so only the mean of many is a prediction. A state's shares are as the DFT code divides it among the atoms, and another division would give other shares.", "zero_of_the_shifts": "The blank only adds HfO₂ to HfO₂, which should shift nothing, yet its vacuum step lies 0.26 ± 0.05 V from that of the stack with no layer, for an unknown cause. So the zero of these shifts is unsure by about that much, and those from the blank were mostly more negative than the measured ones.", "r2SCAN": {"vacuum_step_hafnia_less_silica_eV": -0.842, "slab_gap_eV": 1.883, "highest_filled_state_shares": {"O": 0.93, "Si": 0.0, "Hf": 0.05, "Tc": 0.0, "Mo": 0.01}, "lowest_empty_state_shares": {"O": 0.48, "Si": 0.01, "Hf": 0.01, "Tc": 0.47, "Mo": 0.02}, "threshold_shift_V": -0.784, "largest_force_left_eV_per_angstrom": 0.041, "dopants": {"Mo": {"effective_coordination_number": 4.06, "oxygen_bond_angstrom": 1.796, "share_of_its_oxygens_on_Si": 0.12, "share_of_its_oxygens_on_Hf": 0.69}, "Tc": {"effective_coordination_number": 3.86, "oxygen_bond_angstrom": 1.717, "share_of_its_oxygens_on_Si": 0.12, "share_of_its_oxygens_on_Hf": 0.38}}, "Si_O_Si_bridges": 46, "oxygens_on_one_Si": 4, "O_O_bonds": 0}, "structure_from_the_learned_potentials": {"cell_angstrom": [10.5, 10.5, 31.0], "elements": "O O O Si O Si Si Si O O O O O O Si O Si Si O O O O O O Si O Si O O Si Si Si O Si O O O Si Si O O O O O O O O Si O O O Si O Si O O O O O O Si O Si O Si O Si O Si O Si O O O O O O O Hf O O O O O O Hf Hf Hf O Hf O Hf O O Hf O O O O O O O O O O Hf O O Hf O O O O Hf O Hf Hf O O O O Hf O Hf O O Hf O O O Hf Hf O O Hf Hf Hf Hf O Hf Hf O O Hf O Tc O O O O O O Mo Mo O O O O O O O O O Mo Mo O O O Mo O Mo O O Tc O O O", "tags": "101000111111111001111000110001010101111100111011101011100000001001110000112112112122122211111222121211211222112211112222212112211111212222212221111111111111111111111111111111111", "positions_angstrom": [[6.607, 7.359, 11.137], [4.009, 0.845, 5.653], [1.705, 1.257, 12.217], [4.506, 9.771, 5.768], [3.148, 3.468, 6.12], [2.521, 4.906, 6.717], [3.43, 4.876, 9.668], [9.022, 1.945, 9.682], [8.137, 0.739, 10.232], [9.818, 5.477, 10.558], [9.641, 1.878, 12.783], [0.254, 9.207, 12.352], [1.973, 5.295, 10.189], [7.837, 4.468, 22.061], [6.624, 0.383, 10.571], [4.399, 2.02, 8.013], [7.486, 9.611, 5.959], [4.287, 1.931, 9.649], [4.208, 0.392, 12.709], [3.316, 0.748, 10.211], [9.641, 4.483, 14.252], [7.993, 0.663, 5.818], [10.472, 0.589, 6.202], [8.596, 8.468, 5.545], [7.773, 8.449, 11.347], [7.282, 5.514, 9.512], [9.773, 7.464, 6.101], [3.448, 8.718, 5.057], [9.188, 4.302, 8.23], [2.895, 0.253, 11.699], [3.411, 1.947, 6.715], [8.665, 4.723, 9.69], [0.634, 7.739, 5.211], [0.444, 2.243, 11.856], [2.069, 1.305, 7.374], [2.607, 9.141, 11.646], [1.113, 6.692, 12.122], [9.678, 8.818, 13.482], [0.788, 5.303, 11.277], [8.328, 3.274, 10.312], [2.666, 6.396, 6.009], [0.243, 10.16, 8.598], [8.779, 8.592, 10.002], [3.653, 3.336, 10.093], [0.791, 3.838, 12.024], [9.349, 5.873, 6.028], [5.802, 9.904, 9.602], [1.252, 8.225, 11.541], [0.844, 8.081, 9.986], [8.902, 1.745, 8.096], [5.702, 1.722, 10.483], [9.834, 4.478, 6.742], [4.69, 5.675, 10.307], [8.727, 1.221, 13.951], [0.024, 1.935, 10.308], [1.863, 9.152, 6.897], [10.144, 7.732, 7.678], [6.03, 9.548, 5.186], [9.42, 3.087, 5.936], [0.948, 4.583, 6.891], [9.185, 1.55, 6.496], [3.348, 5.159, 8.074], [6.045, 6.457, 9.929], [7.209, 9.273, 7.522], [2.166, 7.961, 5.782], [7.077, 1.298, 13.784], [10.164, 8.662, 9.051], [9.078, 2.036, 15.319], [1.078, 0.036, 7.258], [4.611, 9.432, 7.366], [5.838, 8.989, 8.32], [5.655, 7.423, 8.708], [5.868, 6.438, 19.719], [8.167, 0.446, 22.055], [1.566, 4.302, 25.891], [4.591, 1.637, 15.156], [5.954, 7.892, 22.3], [4.005, 0.793, 25.941], [9.248, 4.826, 20.585], [5.523, 4.642, 17.863], [1.602, 2.556, 23.934], [0.883, 7.558, 17.666], [1.565, 0.802, 25.887], [6.818, 7.797, 25.892], [0.454, 0.746, 22.32], [5.443, 4.296, 24.418], [0.195, 4.299, 24.415], [8.111, 6.046, 25.515], [9.542, 2.744, 21.057], [1.064, 2.563, 21.617], [10.299, 5.142, 19.005], [2.143, 5.81, 21.73], [2.653, 9.202, 16.182], [4.008, 4.295, 25.942], [5.443, 0.795, 24.419], [9.256, 0.798, 25.943], [4.057, 6.1, 21.267], [1.604, 9.547, 23.933], [9.978, 5.907, 16.395], [9.259, 4.297, 25.941], [2.909, 1.234, 21.121], [3.324, 5.166, 13.088], [9.574, 2.55, 24.125], [0.769, 7.647, 22.112], [3.53, 6.607, 17.565], [8.109, 9.545, 25.517], [9.579, 9.55, 24.128], [4.326, 2.545, 24.128], [6.343, 5.971, 21.763], [2.73, 3.79, 21.819], [6.853, 6.048, 23.932], [9.577, 6.048, 24.122], [1.336, 9.916, 19.706], [6.626, 9.812, 21.817], [0.271, 3.608, 16.84], [4.462, 2.636, 21.572], [8.108, 2.547, 25.518], [4.328, 9.544, 24.125], [6.854, 9.542, 23.934], [6.818, 4.299, 25.888], [1.567, 7.796, 25.885], [1.305, 9.476, 17.614], [1.604, 6.044, 23.929], [4.256, 8.208, 16.645], [2.1, 5.767, 19.709], [4.328, 6.045, 24.125], [0.192, 0.801, 24.418], [2.653, 3.952, 17.676], [5.441, 0.892, 22.388], [6.039, 8.228, 17.866], [1.265, 9.494, 21.699], [7.804, 2.401, 21.983], [9.259, 7.795, 25.938], [1.145, 2.494, 19.549], [0.195, 7.796, 24.413], [5.446, 7.794, 24.418], [2.859, 6.044, 25.514], [2.858, 2.547, 25.517], [4.008, 7.794, 25.942], [1.17, 5.602, 17.712], [2.859, 9.544, 25.516], [6.851, 2.546, 23.935], [6.815, 0.796, 25.888], [4.082, 5.528, 19.193], [1.957, 5.485, 15.504], [9.383, 3.808, 15.764], [6.382, 2.368, 20.588], [5.285, 10.293, 20.133], [3.462, 9.148, 18.526], [7.865, 4.018, 19.23], [8.601, 7.292, 18.159], [7.907, 4.276, 16.396], [6.287, 3.312, 18.773], [9.488, 7.682, 16.293], [4.455, 4.268, 15.368], [9.081, 10.173, 14.114], [8.062, 6.548, 20.67], [9.892, 9.388, 16.89], [5.39, 4.219, 22.389], [3.421, 1.293, 18.586], [8.553, 7.986, 12.672], [7.561, 9.102, 20.082], [3.221, 9.116, 21.353], [7.215, 7.662, 19.12], [5.372, 0.551, 14.168], [7.908, 7.74, 15.704], [6.957, 9.835, 11.796], [1.235, 1.111, 17.033], [2.052, 2.3, 18.063], [4.476, 3.566, 19.764], [3.566, 10.228, 19.953], [6.439, 2.0, 17.716], [5.408, 9.602, 15.122], [3.507, 5.488, 14.731], [0.375, 4.564, 22.078], [10.368, 7.936, 14.631], [4.345, 7.056, 14.942]]}, "structure_after_r2SCAN": {"cell_angstrom": [10.5, 10.5, 31.0], "elements": "O O O Si O Si Si Si O O O O O O Si O Si Si O O O O O O Si O Si O O Si Si Si O Si O O O Si Si O O O O O O O O Si O O O Si O Si O O O O O O Si O Si O Si O Si O Si O Si O O O O O O O Hf O O O O O O Hf Hf Hf O Hf O Hf O O Hf O O O O O O O O O O Hf O O Hf O O O O Hf O Hf Hf O O O O Hf O Hf O O Hf O O O Hf Hf O O Hf Hf Hf Hf O Hf Hf O O Hf O Tc O O O O O O Mo Mo O O O O O O O O O Mo Mo O O O Mo O Mo O O Tc O O O", "tags": "101000111111111001111000110001010101111100111011101011100000001001110000112112112122122211111222121211211222112211112222212112211111212222212221111111111111111111111111111111111", "positions_angstrom": [[6.619, 7.382, 11.143], [4.009, 0.845, 5.653], [1.72, 1.294, 12.211], [4.506, 9.771, 5.768], [3.148, 3.468, 6.12], [2.521, 4.906, 6.717], [3.446, 4.892, 9.67], [9.033, 1.967, 9.682], [8.155, 0.762, 10.245], [9.848, 5.494, 10.542], [9.659, 1.956, 12.751], [0.229, 9.262, 12.31], [2.013, 5.358, 10.205], [7.863, 4.542, 22.083], [6.636, 0.406, 10.56], [4.399, 2.02, 8.013], [7.486, 9.611, 5.959], [4.286, 1.943, 9.648], [4.219, 0.435, 12.72], [3.33, 0.757, 10.218], [9.733, 4.644, 14.228], [7.993, 0.663, 5.818], [10.472, 0.589, 6.202], [8.596, 8.468, 5.545], [7.776, 8.483, 11.364], [7.315, 5.55, 9.513], [9.773, 7.464, 6.101], [3.448, 8.718, 5.057], [9.188, 4.302, 8.23], [2.91, 0.281, 11.715], [3.411, 1.947, 6.715], [8.684, 4.742, 9.692], [0.634, 7.739, 5.211], [0.472, 2.288, 11.835], [2.069, 1.305, 7.374], [2.604, 9.173, 11.665], [1.098, 6.736, 12.126], [9.682, 8.915, 13.483], [0.814, 5.346, 11.277], [8.335, 3.296, 10.312], [2.666, 6.396, 6.009], [0.243, 10.16, 8.598], [8.785, 8.601, 10.013], [3.641, 3.347, 10.087], [0.838, 3.875, 12.002], [9.349, 5.873, 6.028], [5.824, 9.918, 9.591], [1.245, 8.265, 11.54], [0.858, 8.097, 9.979], [8.902, 1.745, 8.096], [5.711, 1.742, 10.463], [9.834, 4.478, 6.742], [4.726, 5.664, 10.298], [8.747, 1.333, 13.937], [0.045, 1.978, 10.285], [1.863, 9.152, 6.897], [10.144, 7.732, 7.678], [6.03, 9.548, 5.186], [9.42, 3.087, 5.936], [0.948, 4.583, 6.891], [9.185, 1.55, 6.496], [3.348, 5.159, 8.074], [6.067, 6.473, 9.937], [7.209, 9.273, 7.522], [2.166, 7.961, 5.782], [7.102, 1.396, 13.745], [10.165, 8.666, 9.055], [9.101, 2.203, 15.276], [1.078, 0.036, 7.258], [4.611, 9.432, 7.366], [5.838, 8.989, 8.32], [5.655, 7.423, 8.708], [5.938, 6.482, 19.725], [8.17, 0.522, 22.143], [1.576, 4.364, 25.941], [4.627, 1.756, 15.14], [5.975, 7.959, 22.338], [4.015, 0.855, 25.991], [9.287, 4.897, 20.618], [5.573, 4.632, 17.895], [1.611, 2.618, 23.985], [0.956, 7.661, 17.677], [1.575, 0.864, 25.938], [6.828, 7.859, 25.942], [0.488, 0.815, 22.372], [5.453, 4.358, 24.468], [0.204, 4.361, 24.466], [8.121, 6.107, 25.566], [9.592, 2.813, 21.109], [1.103, 2.623, 21.667], [10.344, 5.276, 19.047], [2.199, 5.867, 21.765], [2.759, 9.367, 16.284], [4.018, 4.357, 25.992], [5.452, 0.856, 24.469], [9.265, 0.86, 25.994], [4.123, 6.15, 21.294], [1.613, 9.609, 23.984], [10.03, 6.018, 16.409], [9.268, 4.359, 25.991], [2.94, 1.31, 21.166], [3.376, 5.352, 13.103], [9.584, 2.612, 24.176], [0.789, 7.711, 22.159], [3.623, 6.692, 17.597], [8.119, 9.607, 25.567], [9.589, 9.612, 24.178], [4.336, 2.607, 24.178], [6.362, 6.041, 21.798], [2.766, 3.858, 21.88], [6.863, 6.11, 23.982], [9.587, 6.11, 24.172], [1.36, 9.988, 19.766], [6.643, 9.885, 21.869], [0.288, 3.733, 16.838], [4.502, 2.704, 21.627], [8.118, 2.609, 25.569], [4.337, 9.606, 24.176], [6.864, 9.604, 23.985], [6.827, 4.361, 25.938], [1.577, 7.858, 25.935], [1.372, 9.588, 17.684], [1.614, 6.106, 23.979], [4.337, 8.315, 16.732], [2.167, 5.844, 19.746], [4.338, 6.107, 24.176], [0.202, 0.863, 24.468], [2.693, 4.047, 17.725], [5.439, 0.948, 22.44], [6.106, 8.325, 17.922], [1.27, 9.554, 21.752], [7.864, 2.478, 22.055], [9.269, 7.857, 25.988], [1.217, 2.598, 19.596], [0.204, 7.858, 24.463], [5.456, 7.856, 24.469], [2.868, 6.106, 25.564], [2.867, 2.609, 25.567], [4.017, 7.856, 25.992], [1.214, 5.704, 17.749], [2.869, 9.606, 25.566], [6.861, 2.608, 23.986], [6.824, 0.858, 25.938], [4.148, 5.577, 19.215], [2.039, 5.614, 15.54], [9.435, 3.976, 15.736], [6.44, 2.428, 20.654], [5.321, 10.374, 20.182], [3.496, 9.174, 18.634], [7.942, 4.05, 19.248], [8.69, 7.434, 18.207], [7.952, 4.456, 16.336], [6.353, 3.331, 18.834], [9.548, 7.809, 16.319], [4.546, 4.407, 15.342], [9.111, 10.285, 14.113], [8.102, 6.622, 20.71], [9.972, 9.504, 16.915], [5.422, 4.277, 22.444], [3.458, 1.332, 18.628], [8.542, 8.059, 12.712], [7.596, 9.168, 20.152], [3.234, 9.195, 21.442], [7.286, 7.738, 19.166], [5.401, 0.653, 14.164], [7.959, 7.86, 15.763], [6.95, 9.866, 11.792], [1.254, 1.228, 17.096], [2.122, 2.382, 18.116], [4.531, 3.616, 19.815], [3.6, 10.284, 20.037], [6.524, 2.014, 17.79], [5.477, 9.736, 15.15], [3.579, 5.632, 14.75], [0.413, 4.649, 22.097], [10.398, 8.058, 14.636], [4.4, 7.201, 14.986]]}, "run_times": ["melt and quench of 2 cells with the learned potential PET-MAD, 64 runs (177 atoms): 2,484 to 8,202 s each on 4 vCPUs (AMD EPYC, Intel Xeon).", "r²SCAN relaxation, 128 runs (177 atoms): 149 to 1,150 s each on 16 vCPUs (AMD EPYC, Intel Xeon).", "HSE06 single point, 4 runs (177 atoms): 838 to 1,922 s each on 16 vCPUs (AMD EPYC, Intel Xeon)."]}